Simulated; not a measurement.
{"title": "Infrared bands before and after a step. B₂H₆(g) → BH₃* + BH₃(g), at the two atoms of one dimer (bare Ge and bare Ge) on otherwise H-covered Si(001)-2×1, with its top layer of Ge", "sort": "dissociative adsorption", "process": "epitaxy on Si from the vapour, or its doping, pretreatment or contamination", "equation": "B₂H₆(g) → BH₃* + BH₃(g)", "surface": "H-covered Si(001)-2×1, with its top layer of Ge: rows of dimers, eight to a cell. Each dangling bond bears H, except at the reacting site. The site is the two atoms of one dimer (Ge and Ge), which are bare. What it costs to uncover a site isn't counted. In the equation, * marks a group on the surface.", "molecules": ["diborane"], "series": [{"series": "dissociative adsorption, as the top layers change (reaction: B₂H₆(g) → BH₃* + BH₃(g); crystal: Si; face: (001)-2×1; cover of the other sites: H; site: the two atoms of one dimer)", "what_changes": "the top layers", "here": "with its top layer of Ge, at the two atoms of one dimer (bare Ge and bare Ge)"}], "method": {"structures": "The slab has 7 atomic layers, and was built at the bulk's r²SCAN+rVV10 lattice constants. Its lowest two layers are held, as is the underside's ending of H. The top's reconstruction and cover were chosen, and weren't tested against others. A learned potential (or in a few steps a rule) proposed the step's product, and r²SCAN+rVV10 in our DFT code relaxed it and the surface before the step. Lower forms may exist. The periodic cell is 15.37 by 15.37 Å at 90°, with about 10 Å of vacuum along z. For this record each method relaxed all but the 64 held atoms again, in that same cell, by our quasi-Newton optimiser on VASP's forces, to 0.015 eV/Å unless a doubt says otherwise.", "dft": "Plane-wave PAW DFT in VASP 6.6.1, with a cutoff of 520 eV, the single k-point (0.25, 0.25), Gaussian smearing of 0.02 eV, a dipole correction, and no spin unless a note says so. A value is r²SCAN+rVV10's unless it names another method.", "vibrations": "Each method's force constants are from central differences of its forces, at ±0.03 Å, or ±0.015 Å for an H on C, N, O, F or another H. Only the atoms whose positions are listed move: the added and the reacting groups, some other groups whose bond to H the step stretches, shortens or turns, and some of the atoms that hold them. The others are held in place, and atoms that a translation of the slab relates share their constants.", "bands": "A band gathers nearby modes with one assignment, and gives their summed intensity and their mean wavenumber, weighted by the intensities of r²SCAN+rVV10's modes. Another method's modes, and those with every moving H replaced by D, are matched by overlap, and left out where that is poor. Modes under 300 cm⁻¹ aren't given, nor the slab's own, nor most that are dark because like groups move out of phase. A band's coupling is the kinetic energy that the held neighbours would have as free masses, as a share of its own. It's stated from 4%, where the band is less sure, and the band is left out from 8%, or from 30% for a ligand's own motion. Some that are given still lie among the slab's own phonons, and would mix with them.", "assignments": "Our code makes the assignments, by each bond's share of the potential energy and the bends' kinetic energies. Shares are rough for bends, and for bonds in a ring or a bridge, so a name with a share under half is unsure too. “On” lists a group's bonded neighbours, and a dash says nothing of a bond's order. Symmetric and antisymmetric compare a bridge's bonds to like atoms, and otherwise the like bonds of the atom that is named first. A force constant is the Cartesian one between the bond's two atoms, along the bond, and not a valence one.", "intensities": "An intensity is the usual double-harmonic one, per mole of cells, for only the named directions of the field. The normal one is from the slope of the whole cell's dipole, so it includes the slab's screening, and is that for a field in the vacuum. That slope is found from the forces in fields of ±0.1 V/Å. The in-plane one sums both directions, from PBEsol's Born charges by perturbation theory, with no dipole correction. These are rough on so few k-points, and what their sum misses zero by is taken off the slab's own heavy atoms. ", "anharmonicity": "“With anharmonicity” is an estimate for stretches of H, which takes each bond as a Morse oscillator whose exponent is from DFT's forces at ±0.06 Å, with one exponent for all of a carbon's H. It's rough for hydrogen-bonded groups."}, "known_errors": ["Against 31 measured bands of groups on semiconductors, r²SCAN+rVV10's wavenumbers (with anharmonicity for stretches of H, and otherwise harmonic) are a median 0.6% off, or 12 cm⁻¹, with 12 too high. 30 are within 6%, and the worst is 7% off. Of 23 differences of 20 cm⁻¹ or more between like bands, 23 have the right sign, and their median error is 30%. That passed our marks, which were a median of 2.5%, nine in ten within 6%, four signs in five, and differences to 50%.", "Intensities weren't checked on surfaces. In 21 measured bands of 8 small gases, r²SCAN+rVV10's are a median 18% off, and lie between 0.7 and 1.6 times the measured ones, which are themselves unsure by 10 to 20%.", "On 10 structures, letting one more shell of atoms move moved the bands above 1200 cm⁻¹ by a median of under 0.1% (at most 0.9%), and moved or split the lower ones by a median 0.7% (at most 7.4%). The former's intensities of over 10 km/mol changed by a median of under 1% (at most 87%).", "On 10 structures, a cutoff of 800 eV with finer grids (or on a metal a finer k-mesh and semicore shells) moved the bands above 1200 cm⁻¹ by a median 0.4% (at most 0.9%), and moved or split the lower ones by a median 0.2% (at most 2.1%). The former's intensities of over 10 km/mol changed by a median 3% (at most 25%).", "Wavenumbers are unscaled, and are for this one structure at rest, with its periodic images moving in phase. Overtones, Fermi resonances, line widths, temperature, other conformers and sites, and coupling to groups that are held are all left out."], "after_the_step": {"moving_atoms": "BGe₂H₃", "modes_given": "10 of 18", "bands": [{"assignment": "antisymmetric B–H stretch of BH₂ on two Ge", "at": "B159", "modes": 1, "harmonic_per_cm": {"r²SCAN+rVV10": 2629, "rev-vdW-DF2": 2573, "PBEsol": 2568}, "with_anharmonicity_per_cm": 2527, "harmonic_with_D_per_cm": 1970, "normal_intensity_km_per_mol": {"r²SCAN+rVV10": 0.0, "rev-vdW-DF2": 0.0, "PBEsol": 0.0}, "in_plane_intensity_km_per_mol": {"PBEsol": 32}, "bond_Å": {"r²SCAN+rVV10": 1.196, "rev-vdW-DF2": 1.203, "PBEsol": 1.208}, "force_constant_eV_per_Å2": 21.6}, {"assignment": "symmetric B–H stretch of BH₂ on two Ge", "at": "B159", "modes": 1, "harmonic_per_cm": {"r²SCAN+rVV10": 2525, "rev-vdW-DF2": 2471, "PBEsol": 2466}, "with_anharmonicity_per_cm": 2423, "harmonic_with_D_per_cm": 1820, "normal_intensity_km_per_mol": {"r²SCAN+rVV10": 23, "rev-vdW-DF2": 20, "PBEsol": 17}, "in_plane_intensity_km_per_mol": {"PBEsol": 0.7}, "bond_Å": {"r²SCAN+rVV10": 1.196, "rev-vdW-DF2": 1.203, "PBEsol": 1.208}, "force_constant_eV_per_Å2": 21.6}, {"assignment": "symmetric stretch of H on B and Ge", "at": "H163", "share_percent": 72, "mixed_with": "antisymmetric stretch of H on B and Ge (22%)", "modes": 1, "harmonic_per_cm": {"r²SCAN+rVV10": 1578, "rev-vdW-DF2": 1506}, "harmonic_with_D_per_cm": 1132}, {"assignment": "antisymmetric stretch of H on B and Ge", "at": "H163", "share_percent": 64, "mixed_with": "symmetric stretch of H on B and Ge (25%)", "modes": 1, "harmonic_per_cm": {"r²SCAN+rVV10": 1333, "rev-vdW-DF2": 1389}, "harmonic_with_D_per_cm": 947}, {"assignment": "scissor of BH₂ on two Ge", "at": "B159", "modes": 1, "harmonic_per_cm": {"r²SCAN+rVV10": 1056, "rev-vdW-DF2": 1029, "PBEsol": 1006}, "harmonic_with_D_per_cm": 787, "in_plane_intensity_km_per_mol": {"PBEsol": 0.0}}, {"assignment": "twist of BH₂ on two Ge", "at": "B159", "share_percent": 59, "mixed_with": "wag of H on B and Ge (37%)", "modes": 1, "harmonic_per_cm": {"r²SCAN+rVV10": 933, "rev-vdW-DF2": 924, "PBEsol": 891}, "harmonic_with_D_per_cm": 670, "normal_intensity_km_per_mol": {"r²SCAN+rVV10": 0.0, "rev-vdW-DF2": 0.0, "PBEsol": 0.0}, "in_plane_intensity_km_per_mol": {"PBEsol": 1.2}}, {"assignment": "wag of BH₂ on two Ge", "at": "B159", "modes": 1, "harmonic_per_cm": {"r²SCAN+rVV10": 739, "rev-vdW-DF2": 709, "PBEsol": 712}, "harmonic_with_D_per_cm": 560}, {"assignment": "rock of BH₂ on two Ge", "at": "B159", "share_percent": 69, "mixed_with": "twist of BH₂ on two Ge (23%)", "modes": 1, "harmonic_per_cm": {"r²SCAN+rVV10": 616, "rev-vdW-DF2": 600, "PBEsol": 578}, "harmonic_with_D_per_cm": 476, "normal_intensity_km_per_mol": {"r²SCAN+rVV10": 0.0, "rev-vdW-DF2": 0.0, "PBEsol": 0.0}}, {"assignment": "symmetric Ge–B stretch of BH₂ on two Ge", "at": "B159", "modes": 1, "harmonic_per_cm": {"r²SCAN+rVV10": 471, "rev-vdW-DF2": 425, "PBEsol": 462}, "harmonic_with_D_per_cm": 444, "normal_intensity_km_per_mol": {"r²SCAN+rVV10": 0.6, "rev-vdW-DF2": 0.6, "PBEsol": 1.2}, "in_plane_intensity_km_per_mol": {"PBEsol": 0.5}, "bond_Å": {"r²SCAN+rVV10": 2.162, "rev-vdW-DF2": 2.195, "PBEsol": 2.159}, "force_constant_eV_per_Å2": 5.8}, {"assignment": "wag of H on B and Ge", "at": "H163", "share_percent": 55, "mixed_with": "rock of BH₂ on two Ge (21%); twist of BH₂ on two Ge (21%)", "modes": 1, "harmonic_per_cm": {"r²SCAN+rVV10": 424, "rev-vdW-DF2": 383, "PBEsol": 373}, "harmonic_with_D_per_cm": 313, "normal_intensity_km_per_mol": {"r²SCAN+rVV10": 0.0, "rev-vdW-DF2": 0.0, "PBEsol": 0.0}}], "strongest_left_out_for_their_coupling": ["antisymmetric Ge–B stretch of BH₂ on two Ge"], "agreement": "rev-vdW-DF2's wavenumbers lie a mean 3.4% below r²SCAN+rVV10's, and it agrees on the order of 7 of 7 pairs of bands 20 to 200 cm⁻¹ apart. PBEsol's wavenumbers lie a mean 4.7% below r²SCAN+rVV10's, and it agrees on the order of 7 of 7 pairs of bands 20 to 200 cm⁻¹ apart.", "positions_Å": "Ge11 8.20 7.69 13.87; Ge12 10.68 7.69 13.50; B159 9.53 7.69 15.52; H162 9.50 8.73 16.10; H163 10.89 7.69 15.17; H164 9.50 6.64 16.10"}, "difference_spectrum": {"about": "r²SCAN+rVV10's harmonic spectrum of the moving groups alone, after the step less before, for a field along the normal, with Gaussian lines 20 cm⁻¹ wide at half height. These are its largest peaks above 1120 cm⁻¹ that come from the bands given, each as the km/mol of one line of the same height. A band that only shifts makes a loss beside a gain, though one of the two can be too low or too weak to be listed. Gases aren't included. Nor are any groups that were held, whose intensities can change by as much or more, as an adsorbate screens or turns them.", "peaks": [{"per_cm": 2525, "gain": 23, "mostly": "symmetric B–H stretch of BH₂ on two Ge"}, {"per_cm": 1578, "mostly": "symmetric stretch of H on B and Ge"}, {"per_cm": 1333, "mostly": "antisymmetric stretch of H on B and Ge"}]}, "notes": ["No bands were calculated before the step, where the reacting site has only bare atoms."], "run_times": ["r²SCAN+rVV10 relaxation in VASP, after a rough warm-up in PBEsol (162 atoms): 1,916 s on 32 vCPUs (AMD EPYC).", "r²SCAN+rVV10 force constants and dipole derivatives by finite differences in VASP, after a rough warm-up in PBEsol, 2 runs (162 atoms): 5,991 to 14,639 s each on 32 vCPUs (AMD EPYC).", "r²SCAN+rVV10 forces in two fields along the normal in VASP, after a rough warm-up in PBEsol (162 atoms): 1,059 s on 32 vCPUs (Intel Xeon).", "rev-vdW-DF2 relaxation in VASP, after a rough warm-up in PBEsol (162 atoms): 3,719 s on 16 vCPUs (Intel Xeon).", "rev-vdW-DF2 force constants and dipole derivatives by finite differences in VASP, after a rough warm-up in PBEsol (162 atoms): 20,267 s on 16 vCPUs (AMD EPYC).", "rev-vdW-DF2 forces in two fields along the normal in VASP, after a rough warm-up in PBEsol (162 atoms): 1,546 s on 16 vCPUs (AMD EPYC).", "PBEsol relaxation in VASP, after a rough warm-up in PBEsol (162 atoms): 1,616 s on 16 vCPUs (AMD EPYC).", "PBEsol force constants and dipole derivatives by finite differences in VASP, after a rough warm-up in PBEsol (162 atoms): 12,817 s on 16 vCPUs (AMD EPYC).", "PBEsol Born charges by perturbation theory in VASP, after a rough warm-up in PBEsol (162 atoms): 4,428 s on 16 vCPUs (AMD EPYC).", "PBEsol forces in two fields along the normal in VASP, after a rough warm-up in PBEsol (162 atoms): 851 s on 16 vCPUs (AMD EPYC)."]}